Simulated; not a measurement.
{"formula": "Pu(BH4)2", "space_group": "R-3m", "property": "plasma frequency and Fermi velocity", "method": {"name": "r²SCAN", "program": "The DFT code and BoltzTraP2 26.3.1", "known_error": "In our tests on 28 metals, its plasma frequencies missed the measured ones by 13% in the median and were mostly too high, most of all in the magnets Fe and FeSn, at 1.7 and 2.6 times the measured."}, "notes": ["In reality an actinide's 5f bands are much changed by spin–orbit coupling and by correlation, which are left out, so these figures are only a rough guide wherever those bands reach the Fermi level.", "These are the figures of the magnetic order that is given, and can change much with that order.", "The remaining notes are on the crystal's structure and ground state.", "A partly filled 5f shell has several states in r²SCAN, and a calculation can end in one that is up to 0.1 eV per atom above the lowest, with another gap and another ranking of the magnetic orders. In our tests, r²SCAN's volumes for metals with moments on plutonium ran from 6% too small to 10% too large.", "The ground state's moments on plutonium are the spins alone, without the orbital moments that spin–orbit coupling brings. The real moments on plutonium, and their order, may be quite different, and in many such metals they vanish.", "DFT can miss strong correlation in the 5f bands of plutonium, so the real states at the Fermi level may be quite different.", "r²SCAN can give a metal moments that are too large, or that the real one lacks, and can choose the wrong order."], "caution": "Some of these results are doubtful; see the notes after them.", "values": {"plasma_frequency_eV": null, "rms_fermi_velocity_1e5_m_per_s": null, "resistivity_times_mean_free_path_1e-16_ohm_m2": null, "spin_polarisation_of_current_percent": null}, "structure": {"cell": {"a": 4.56, "c": 15.386}, "sites": [["Pu", "3a", 0, 0, 0], ["B", "6c", 0, 0, 0.2344], ["H", "6c", 0, 0, 0.1562], ["H", "18h", 0.1481, 0.8519, 0.2597]], "relaxed_in": "r²SCAN", "starting_structure": "a calculated one from the Alexandria database"}, "ground_state": {"method": "r²SCAN", "program": "dft", "energy_above_hull_meV_per_atom": 48, "magnetic_order": "ferromagnetic", "kind_of_order_is_decided_in_this_method": false}, "notes_on_the_results": {"notes": ["BoltzTraP2 interpolated the bands from 627 irreducible k-points. The sums over the Fermi surface are at 300 K, without spin–orbit coupling. The plasma frequency is Drude's, unscreened. All electrons are taken to have one mean free path λ, which isn't calculated. Correlations that make electrons heavier are left out. The figures below failed a check, so they are only a guide, and aren't given as values.", "The plasma frequency is 0.29 eV in the ab plane and 0.17 along c, with a root mean square of 0.26. The root-mean-square velocity is 1.37 × 10⁵ m/s.", "The resistivity times λ is 909 × 10⁻¹⁶ Ω m² in the ab plane and 2400 along c, with a harmonic mean of 1100. A product of over 999 isn't given as a value, since it is only rough, and the k-mesh's noise can make it far too low.", "The mean plasma frequency is 0.26 eV for the majority spin and 0.00 eV for the minority spin, which add in squares. In these sums the two spins have 0.01 and 0.00 states per eV and atom. With one relaxation time, the current's spin polarisation is 100%, in favour of the majority spin.", "With under 0.02 states per eV and atom at the Fermi level the sums are unsure, since the k-meshes may miss or misjudge such small pockets of carriers. The valence and conduction bands overlap by next to nothing, if at all, so the number of carriers depends strongly on the temperature.", "A plasma frequency under 0.2 eV may be mostly the k-mesh's noise.", "The remaining notes are on the crystal's structure and ground state.", "The magnetic order is undecided, since the lowest states are too close to rank with confidence.", "The gap depends on the order: in r²SCAN and on the same k-points, another state, with opposed spins and no net moment, has a gap of 0.31 eV.", "The ground state's bands, in r²SCAN, touch or overlap only slightly, and that functional can close a real gap.", "Spin–orbit coupling takes the ground state's density of states at the Fermi level from 0.02 to 0.12 per eV per atom."]}, "run_times": {"this_property": ["r²SCAN single point with band energies, 5 runs (11 atoms, 1,350 k-points, spin-polarised): from 12 s (bands at 264 k-points) to 35 s (bands at 627 k-points) on 16 vCPUs (Intel Xeon), summing to 1.9 min.", "BoltzTraP2, band interpolation and Boltzmann transport, 3 runs (11 atoms, 6 bands): from 5 s (94 irreducible k-points) to 7 s (627 irreducible k-points) on 4 vCPUs (AMD EPYC), summing to 17 s.", "Together these used 32 vCPU-minutes."]}}